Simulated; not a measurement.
{"formula": "La2Pd4GaSb3", "space_group": "P-4m2", "property": "Bader charges", "method": {"name": "r²SCAN, with Bader's analysis of the density", "program": "our DFT code", "known_error": "In our tests on over 100 crystals, our DFT code's and VASP's mean charges of an element differed by 0.01 e in the median, and by about 0.3 e at most, in perchlorates, where our DFT code's match a calculation with all the electrons."}, "notes": ["Sites are numbered by element in the order of the structure's list, and are given only where an element's atoms differ by 0.05 e or more.", "A Bader charge is not an oxidation state: in a salt it's usually smaller, and in an alloy it also counts how the atoms share the space.", "Our own script averages the atoms' charges, and gives any maximum of the density on a bond between two like atoms of a non-metal or metalloid to those atoms.", "Electrons between the atoms, as in an electride, count as an atom's unless the density has a maximum there.", "The values leave out spin–orbit coupling."], "values": {"mean_charges_e": {"La": 1.6, "Pd": -0.75, "Ga": 0.18, "Sb": -0.12}, "charges_of_unlike_sites_e": {"Pd1": -0.59, "Pd2": -0.59, "Pd3": -0.91, "Sb1": -0.02, "Sb2": -0.18}, "mean_basin_volumes_Å3": {"La": 23.0, "Pd": 21.1, "Ga": 17.4, "Sb": 23.9}}, "structure": {"cell": {"a": 4.536, "c": 10.675}, "sites": [["La", "2g", 0, 0.5, 0.2488], ["Pd", "1a", 0, 0, 0], ["Pd", "1b", 0.5, 0.5, 0], ["Pd", "2g", 0, 0.5, 0.6212], ["Ga", "1c", 0.5, 0.5, 0.5], ["Sb", "1d", 0, 0, 0.5], ["Sb", "2g", 0, 0.5, 0.8657]], "relaxed_in": "r²SCAN", "starting_structure": "a calculated one from the Alexandria database"}, "ground_state": {"method": "r²SCAN", "program": "our DFT code", "energy_above_hull_meV_per_atom": 15, "magnetic_order": "none"}, "run_times": {"this_property": ["Our DFT code, r²SCAN single point with Bader charges (10 atoms, 384 k-points): 53 s on 4 vCPUs (AMD EPYC)."]}}